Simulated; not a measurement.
{"formula": "Y6Sn2ON", "space_group": "Fm-3m", "property": "relaxed structure and formation energy", "method": {"name": "r²SCAN", "program": "dft", "known_error": "On compounds other than oxides and halides in our tests, it missed measured formation enthalpies by 0.06 eV per atom and volumes by 1.6% on average. Its competing phases and elements may have used any of our builds. Put on one zero, their energies agreed within 0.13 meV per atom in nine of ten, but about one magnetic run in fifty ended in another state."}, "notes": ["A learned potential took the relaxation's first steps, and DFT finished it. No distortion of lower symmetry was looked for, except any that an order of spins or orbitals brings, so the crystal may be unstable against one.", "The values with spin–orbit coupling rest on a further run, with no atom moved. All the others leave it out.", "The hull is built from a list of measured and predicted phases of these elements, in the same method. Most of those were relaxed by a learned potential and then loosely by DFT, which in a few left the potential's cell as it was.", "In our tests the cohesive energies of 22 transition metals missed by 0.4 eV per atom on average, and a compound carries its elements' errors in proportion.", "The states at the Fermi level are averaged over about 0.1 eV.", "Our list of phases has no other structure of this formula, so none was compared."], "structure": {"cell": {"a": 9.547}, "sites": [["Y", "24e", 0.2521, 0, 0], ["Sn", "8c", 0.25, 0.25, 0.25], ["O", "4a", 0, 0, 0], ["N", "4b", 0.5, 0.5, 0.5]], "relaxed_in": "r²SCAN", "before_relaxation": {"source": "a calculated one from the Alexandria database", "space_group": "Fm-3m", "cell": {"a": 9.597}, "sites": [["Y", "24e", 0.2521, 0, 0], ["Sn", "8c", 0.25, 0.25, 0.25], ["O", "4a", 0, 0, 0], ["N", "4b", 0.5, 0.5, 0.5]]}}, "values": {"formation_energy_eV_per_atom": -1.396, "energy_above_hull_meV_per_atom": 113, "cohesive_energy_eV_per_atom": 5.28, "band_gap_eV": 0.0, "states_at_fermi_level_per_eV_per_atom": 0.65, "unenhanced_sommerfeld_coefficient_mJ_per_K2_per_mol_of_atoms": 1.53, "density_g_per_cm3": 6.11, "volume_Å3_per_atom": 21.75, "magnetic_order": "none", "formation_energy_with_spin_orbit_eV_per_atom": -1.396, "band_gap_with_spin_orbit_eV": 0.0, "states_at_fermi_level_with_spin_orbit_per_eV_per_atom": 0.65, "dimensions_of_bonding": 3, "is_polar": false, "nearest_neighbours_Å": {"Y–N": 2.37, "Y–O": 2.41, "Y–Sn": 3.38}, "neighbours": {"Y": "1 N at 2.37 Å, 1 O at 2.41 Å (N–Y–O 180°), 8 Y (4 at 3.35 and 4 at 3.40 Å) and 4 Sn at 3.38 Å", "Sn": "12 Y at 3.38 Å [cuboctahedron]", "O": "6 Y at 2.41 Å [OY₆ octahedron]", "N": "6 Y at 2.37 Å [NY₆ octahedron]"}, "lowest_mixture_of_other_formulas": [{"formula": "Y5Sn3", "space_group": "P6_3/mcm", "share_of_atoms": 0.533, "formation_energy_eV_per_atom": -0.866, "structure_is_from": "the Materials Project"}, {"formula": "Y6ON5", "space_group": "C2/m", "share_of_atoms": 0.24, "formation_energy_eV_per_atom": -2.211, "structure_is_from": "Alexandria"}, {"formula": "Y2O3", "space_group": "Ia-3", "share_of_atoms": 0.133, "formation_energy_eV_per_atom": -3.871, "structure_is_from": "the Materials Project"}, {"formula": "Y", "share_of_atoms": 0.093}], "energy_above_that_mixture_meV_per_atom": 113}, "notes_on_the_results": {"notes": ["The formation energy is relative to hcp Y (ferromagnetic in r²SCAN, unlike the real metal; the moments lower that metal by about 40 meV per Y atom), grey Sn, O₂ molecules and N₂ molecules.", "No lower state came from starting with parallel or opposed spins."]}, "run_times": {"relaxation_and_ground_state": ["The learned potential PET-MAD, first guess at the structure, which DFT may not use (10 atoms): 10 s on 4 vCPUs (Intel Xeon).", "r²SCAN single point, 8 runs (10 atoms): from 5 s (6×6×6 k-mesh, light settings) to 25 s (6×6×6 k-mesh, spin-polarised, light settings) on 4 vCPUs (AMD EPYC), summing to 1.7 min.", "r²SCAN single point, 3 runs (20 atoms, 108 k-points, spin-polarised, light settings): 9 to 12 s each on 16 vCPUs (AMD EPYC), summing to 32 s.", "r²SCAN relaxation (10 atoms, 6×6×6 k-mesh, 4 steps): 11 s on 4 vCPUs (AMD EPYC).", "r²SCAN single point with band energies (10 atoms, 6×6×6 k-mesh, bands at 45 k-points): 11 s on 4 vCPUs (AMD EPYC).", "r²SCAN single point with density of states (10 atoms, 5×5×5 k-mesh, 10×10×10 k-mesh for the density of states): 8 s on 4 vCPUs (AMD EPYC).", "r²SCAN+SOC single point with density of states (10 atoms, 5×5×5 k-mesh, 10×10×10 k-mesh for the density of states): 14 s on 16 vCPUs (AMD EPYC).", "Together these used 22 vCPU-minutes."]}}